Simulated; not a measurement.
{"formula": "Co2ZnSi", "space_group": "Fm-3m", "property": "optical response and colour of a metal", "method": {"name": "r²SCAN", "program": "dft", "known_error": "In our tests on 21 metals, its reflectance near 633 nm missed the measured one by 4 percentage points in the median, but by 19 to 28 in copper, TiN and AuAl₂, and in an earlier test by 38 in VN."}, "notes": ["The spectrum is that of independent particles, without local fields or spin–orbit coupling. The free electrons' damping isn't calculated, but taken as 0.1 eV. The transitions between bands are smeared by 0.1 eV, and their lifetimes, which would smooth peaks and dips, are left out.", "A reflectance is a flat surface's at normal incidence, and the colour is that of its mirror reflection in daylight. They and ε are means over polarisations. The film is free-standing and has that mean ε, and the sunlight is AM1.5G. The sphere is far smaller than the wavelength, and a value for a range is a mean over photon energy.", "These are the figures of the magnetic order that is given, and can change much with that order. The plasma energy and colour can be far off if the moments are false. Its magnetic order, with its orbitals, has less symmetry than the structure, and so adds to any difference between polarisations. Domains, or warmth, would average that part out.", "The lowest plasmon is taken as the first energy at which ε₁ rises through zero with an ε₂ under 2, or under 5 if that zero is sharp. The strongest peak of energy loss can lie far higher. Over 8 eV ε₁ often grazes zero, so the plasmon can be many eV wide, and another zero could have counted. Its energy hasn't been tested against measurement.", "The remaining notes are on the crystal's structure and ground state.", "r²SCAN puts the magnetic metals Cr, Fe and Co too low in energy beside many of their compounds, so one that has been made can seem unstable, most of all where that element is among its competing phases.", "r²SCAN can give a metal moments that are too large, or that the real one lacks, and can choose the wrong order."], "caution": "The crystal's structure or ground state is in some doubt; see the notes after the results.", "values": {"unscreened_plasma_energy_of_free_electrons_eV": 4.72, "polarisation_of_plasmon_and_onset": "in the direction in which the crystal conducts best", "lowest_plasmon_eV": 20.27, "interband_onset_eV": null, "reflectance_percent": {"450 nm": 43, "550 nm": 49, "633 nm": 51, "650 nm": 51}, "permittivity_at_633_nm": {"ε1": 0.63, "ε2": 17}, "interband_ε2": {"0.5 eV": 17, "0.75 eV": 22, "1 eV": 25, "1.25 eV": 23, "1.5 eV": 20, "2 eV": 16, "3 eV": 8.4, "5 eV": 12}, "colour_CIELAB": {"L*": 75, "a*": -1, "b*": 6, "C*": 6}, "sunlight_absorbed_by_an_opaque_piece_percent": 47, "daylight_through_a_10_nm_film_percent": 29, "width_of_hyperbolic_range_eV": null, "absorption_of_a_small_sphere_in_water_um2_per_um3": {"400 to 700 nm": 20, "700 to 1350 nm": 6.6}, "mean_interband_ε2_from_800_to_2500_nm": 22}, "structure": {"cell": {"a": 5.573}, "sites": [["Co", "8c", 0.25, 0.25, 0.25], ["Zn", "4a", 0, 0, 0], ["Si", "4b", 0.5, 0.5, 0.5]], "relaxed_in": "r²SCAN", "starting_structure": "a calculated one from the Alexandria database"}, "ground_state": {"method": "r²SCAN", "program": "dft", "energy_above_hull_meV_per_atom": 31, "magnetic_order": "antiferromagnetic"}, "notes_on_the_results": {"notes": ["The free electrons' plasma energy is 4.72 eV (5.1 at 15° from b, 5.1 at 15° from a and 3.8 along c). The plasmon is given for light polarised in the direction in which the crystal conducts best. That polarisation's ε₁ first rises through zero at 1.79 eV, but with an ε₂ of 17 that is too damped to count as a plasmon. The lowest zero that is sharp, or has little loss, is the plasmon at 20.27 eV.", "Up to 8 eV, the mean ε₂ of the transitions between bands has local peaks of 25 at 1.0 eV, 13 at 5.1 eV and 16 at 7.1 eV. For light polarised in the direction in which the crystal conducts best, the ε₂ of the transitions between bands is already over 1 at 0.3 eV, the lowest energy that is looked at, so no onset is given. A clear window, in which it stays under 1 just above the plasmon, is looked for only where the plasmon lies under 5 eV.", "At 633 nm, by axis, ε is −0.28 + 16i along a, −0.28 + 16i along b and 2.4 + 19i along c.", "Between 0.5 and 5 eV, a small sphere of it in water absorbs with its most prominent peak at 3.22 eV, where its cross-section for each volume is 33 μm² per μm³ and ε is 1.0 + 7.5i for the polarisation that absorbs most. The sphere's plasmon needs ε₁ near −3.5 and a small ε₂.", "From 0.65 eV to 1.42 eV, ε₁ is negative for one polarisation and positive for another, and that is the widest of several such stretches. But to count as hyperbolic it has to be larger in size than ε₂ in both, and no such range is 0.05 eV wide. Within that stretch it comes nearest at 0.84 eV, where ε is −12 + 26i along b and 6.3 + 33i along c.", "The order of its spins splits polarisations that the structure makes alike, so its contrast between polarisations and any hyperbolic range may owe something to that order, and aren't given as values.", "The remaining notes are on the crystal's structure and ground state.", "The crystal lies 31 meV per atom above another structure of this formula, one from Alexandria in space group P4/mmm.", "In its magnetic order, a distortion strains the crystal by up to 1.6%, which is averaged out in the structure that is given."]}, "run_times": {"this_property": ["r²SCAN single point with independent-particle optics (8 atoms, 972 k-points, 486-point k-mesh for the optics, 102 bands, k·p interpolation between the k-points, spin-polarised): 2.6 min on 4 vCPUs (AMD EPYC)."]}}